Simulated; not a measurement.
{"formula": "ScCrC2", "space_group": "P6_3/mmc", "property": "magnetic ordering temperature, exchange couplings and magnons", "method": {"name": "r²SCAN linear response, with a classical Monte Carlo", "program": "The DFT code and UppASD 6.0.2"}, "notes": ["The spins are turned slightly, with all the electrons free to relax, and the energy is mapped on E = −Σ J e·e over pairs of unit vectors, so a positive J favours parallel spins.", "The model leaves out anisotropy, which can hold a collinear order against a small gain.", "The Curie–Weiss temperature is much rougher than an ordering temperature, and can have the wrong sign where couplings compete.", "A coupling's neighbours are the number of such pairs that an atom of its first site has, on average.", "The remaining notes are on the crystal's structure and ground state.", "r²SCAN puts the magnetic metals Cr, Fe and Co too low in energy beside many of their compounds, so one that has been made can seem unstable, most of all where that element is among its competing phases.", "r²SCAN can give a metal moments that are too large, or that the real one lacks, and can choose the wrong order."], "caution": "Some of these results are doubtful; see the notes after them.", "values": {"neel_temperature_K": null, "mean_field_temperature_K": null, "curie_weiss_temperature_K": -193, "model_keeps_the_order": false, "magnon_bandwidth_meV": null, "mean_spins_with_what_they_induce_μB": {"Cr": 1.22}, "chief_couplings": [{"pair": "Cr–Cr", "distance_Å": 3.27, "neighbours": 2, "spins": "parallel", "J_meV": -10.7}, {"pair": "Cr–Cr", "distance_Å": 3.27, "neighbours": 4, "spins": "opposed", "J_meV": -6.2}, {"pair": "Cr–Cr", "distance_Å": 4.88, "neighbours": 6, "spins": "67% opposed", "J_meV": -8.8}, {"pair": "Cr–Cr", "distance_Å": 5.66, "neighbours": 4, "spins": "opposed", "J_meV": -5.2}, {"pair": "Cr–Cr", "distance_Å": 5.66, "neighbours": 2, "spins": "parallel", "J_meV": 0.4}, {"pair": "Cr–Cr", "distance_Å": 5.87, "neighbours": 4, "spins": "parallel", "J_meV": 2.1}, {"pair": "Cr–Cr", "distance_Å": 5.87, "neighbours": 2, "spins": "parallel", "J_meV": 0.6}, {"pair": "Cr–Cr", "distance_Å": 6.53, "neighbours": 4, "spins": "parallel", "J_meV": 2.1}, {"pair": "Cr–Cr", "distance_Å": 6.53, "neighbours": 2, "spins": "parallel", "J_meV": -0.3}, {"pair": "Cr–Cr", "distance_Å": 6.72, "neighbours": 12, "spins": "67% opposed", "J_meV": {"from": 0.6, "to": 1.1}}, {"pair": "Cr–Cr", "distance_Å": 8.64, "neighbours": 4, "spins": "opposed", "J_meV": 2.7}, {"pair": "Cr–Cr", "distance_Å": 8.64, "neighbours": 4, "spins": "parallel", "J_meV": 1.5}, {"pair": "Cr–Cr", "distance_Å": 8.64, "neighbours": 4, "spins": "opposed", "J_meV": -0.4}]}, "structure": {"cell": {"a": 3.266, "c": 9.005}, "sites": [["Sc", "2a", 0, 0, 0], ["Cr", "2c", "1/3", "2/3", 0.25], ["C", "4f", "1/3", "2/3", 0.6652]], "relaxed_in": "r²SCAN", "starting_structure": "a calculated one from the Materials Project"}, "ground_state": {"method": "r²SCAN", "program": "dft", "energy_above_hull_meV_per_atom": 1, "magnetic_order": "antiferromagnetic"}, "notes_on_the_results": {"notes": ["In this calculation it is a metal.", "All of one atom's couplings add up to: Cr +53.8 meV. In such a sum each counts as positive where it favours this order. The model fades them out between 12 and 24 Å, and each sum is of the faded ones, though the chief couplings are given whole. Pairs that the crystal's symmetry relates have different couplings in this order, which no Heisenberg model on a rigid lattice would give. The couplings are therefore averaged, and then add up to: Cr +43.1 meV. In the model, parallel spins lie 47 meV per spin above this order, with the structure held.", "Cooled in UppASD, the model ends in a spiral or canted state, 4.7 meV per spin below this order. That gain is 17.8% of the cooled state's energy. In that state the Cr–Cr pairs at 3.27 Å that are opposed in this order have a mean cosine of 0.00, and the Cr–Cr pairs at 4.88 Å that are parallel in this order have a mean cosine of −0.58. That is for the averaged couplings. With those that were calculated, a small turn lowers this order's energy markedly, so a canted state or another order may lie lower.", "In a classical Monte Carlo (UppASD) the cooled state orders at 113 K, against 203 K in mean field. Since that state isn't the collinear order that was calculated, neither of its temperatures is given as a value. Couplings from small turns may not hold so far from the calculated order, so they suggest only that turning some spins would lower it.", "The response is on a k-mesh of 576 points, with a smearing of 0.1 eV.", "A metal's distant couplings converge slowly. In our test on 142 metals of up to 16 atoms, by the force theorem, a k-mesh 1.5 times as fine, with the couplings faded out by 36 Å, changed the mean-field temperature by a median 1%. It changed those stiffnesses and magnon speeds that we would give as values by a median 3%, and one in ten by over 14%, and it reversed the order's stability against small turns in 9 of the metals."]}, "run_times": {"this_property": ["r²SCAN single point (16 atoms, 96 k-points, spin-polarised, light settings): 28 s on 4 vCPUs (Intel Xeon).", "r²SCAN single point with exchange couplings (16 atoms, 576 k-points, spin-polarised): 34 min on 8 vCPUs (Intel Xeon).", "UppASD, classical Heisenberg Monte Carlo temperature scan with the model's ground state (4 spins and 2,780 couplings per cell, supercells of some thousands of spins): 6.1 min on 4 vCPUs (AMD EPYC).", "Together these used 5.0 vCPU-hours."]}}